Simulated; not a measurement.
{"formula": "KAg2AsO4", "space_group": "I-42m", "property": "Bader charges", "method": {"name": "r²SCAN, with Bader's analysis of the density", "program": "our DFT code", "known_error": "In our tests on over 100 crystals, our DFT code's and VASP's mean charges of an element differed by 0.01 e in the median, and by about 0.3 e at most, in perchlorates, where our DFT code's match a calculation with all the electrons."}, "notes": ["A Bader charge is not an oxidation state: in a salt it's usually smaller, and in an alloy it also counts how the atoms share the space.", "Our own script averages the atoms' charges, and gives any maximum of the density on a bond between two like atoms of a non-metal or metalloid to those atoms.", "The remaining notes are on the crystal's structure and ground state.", "r²SCAN puts Cu's and Ag's filled d levels too high, so such a compound's gap is typically 0.8 to 1.5 eV too narrow, and can close."], "structure": {"cell": {"a": 5.936, "c": 6.942}, "sites": [["K", "2a", 0, 0, 0], ["Ag", "4d", 0, 0.5, 0.25], ["As", "2b", 0, 0, 0.5], ["O", "8i", 0.1668, 0.1668, 0.6394]], "relaxed_in": "r²SCAN", "starting_structure": "a measured one from the Crystallography Open Database"}, "values": {"mean_charges_e": {"K": 0.85, "Ag": 0.64, "As": 2.75, "O": -1.22}, "mean_basin_volumes_Å3": {"K": 17.9, "Ag": 19.8, "As": 7.8, "O": 14.2}}, "ground_state": {"method": "r²SCAN", "program": "our DFT code", "energy_above_hull_meV_per_atom": 0, "magnetic_order": "none"}, "run_times": {"this_property": ["Our DFT code, r²SCAN single point with Bader charges (8 atoms, 7×7×7 k-mesh): 12 s on 4 vCPUs (AMD EPYC)."]}}